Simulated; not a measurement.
{"formula": "ZnTi0.625Ge0.375O3", "space_group": "R-3", "property": "random alloy", "of": {"alloy": "ZnTi1-xGexO3", "x": 0.375}, "method": {"name": "r²SCAN on a special quasirandom cell of 120 atoms, at 0 K and without the entropy of mixing; the gap is HSE06's without spin–orbit coupling, self-consistent on one k-point, plus what a dense mesh adds in the end members, and with degenerate band edges averaged", "program": "The DFT code, and icet 4.0 for the arrangement"}, "notes": ["The distances are means over each shared site's 6 nearest atoms.", "The formation energy is relative to hcp Zn, ω-Ti (lower in r²SCAN than its usual form), diamond Ge and O₂ molecules.", "The TiO₂ on the hull lies 14 meV per atom below its usual form, which is in space group P4_2/mnm (COD 9001681).", "Coordinates of k are in the reciprocal axes of the conventional cell."], "caution": "Some of these results are doubtful; see the notes after them.", "values": {"band_gap_eV": 4.74, "band_gap_with_spin_orbit_eV": 4.74, "gap_type": null, "bowing_at_this_x_eV": null, "end_members_gaps_in_this_structure_eV": {"ZnTiO3": 4.77, "ZnGeO3": 4.42}, "mixing_energy_meV_per_atom": 14.1, "interaction_parameter_eV_per_shared_site": 0.302, "formation_energy_eV_per_atom": -2.304, "density_g_per_cm3": 5.59, "volume_Å3_per_atom": 10.14, "volume_above_vegards_law_percent": 0.1, "mean_nearest_neighbour_distances_Å": {"Ti–O": 1.97, "Ge–O": 1.91}}, "structure": {"cell": {"a": 5.038, "c": 13.839}, "sites": [["Zn", "6c", 0, 0, 0.1367], [{"Ti": 0.625, "Ge": 0.375}, "6c", 0, 0, 0.3504], ["O", "18f", 0.0169, 0.3735, 0.922]], "relaxed_in": "r²SCAN", "starting_structure": "one between the relaxed ZnTiO3 and ZnGeO3, both begun in the structure of ZnTiO3, which is a calculated one from the Materials Project"}, "ground_state": {"method": "r²SCAN", "program": "dft", "energy_above_hull_meV_per_atom": 32}, "notes_on_the_results": {"notes": ["The conduction bottom has only 6% of its weight at Γ, unlike an end member's, so the gap counts as neither direct nor indirect. It may be narrower in a larger cell.", "The bowing has no value, since a band edge is unlike the end members'. Taken as they stand, the gaps would give 0.85 eV.", "That figure is of the gap from near k = (0.52, −0.42, 0.21) to Γ, which is 5.16 eV in ZnTiO3 and 4.57 in ZnGeO3.", "Among measured and predicted phases the hull is of Zn2GeO4 (P4_122), Zn2Ti3O8 (P4_332) and TiO2 (I4_1/amd), and lies 18 meV per atom below the end members in this structure, from which the mixing energy is taken.", "The structure is the supercell's average, in ZnTiO3's symmetry, and the atoms lie up to 0.08 Å from its sites. A learned potential took the relaxation's first steps, and DFT finished it.", "The Zn₂GeO₄ on the hull lies 8 meV per atom below a measured form, which is in space group R-3 (COD 9014631)."], "on_the_method": {"known_error": "In our tests on 35 oxides of early transition metals to which it gave over 4 eV, HSE06's gap was always wider than the measured one, mostly an edge of absorption, by 1.0 eV on average."}}, "run_times": {"this_property": ["r²SCAN single point, 2 runs (10 atoms): 6 s (432 k-points) and 9 s (98 k-points, spin-polarised) on 4 vCPUs (Intel Xeon).", "r²SCAN relaxation (10 atoms, 98 k-points, 5 steps): 7 s on 4 vCPUs (Intel Xeon 6975P-C).", "r²SCAN single point with band energies, 3 runs (10 atoms, 98 k-points): from 5 s (bands at 30 k-points) to 11 s (bands at 31 k-points) on 4 vCPUs (Intel Xeon), summing to 23 s.", "The learned potential PET-MAD, first guess at the structure, which DFT may not use (10 atoms): 11 s on 4 vCPUs (AMD EPYC).", "r²SCAN single point, 5 runs (10 atoms): from 8 s (98 k-points, spin-polarised) to 10 s (96 k-points) on 4 vCPUs (AMD EPYC), summing to 46 s.", "r²SCAN relaxation, 3 runs (10 atoms): from 7 s (4×4×4 k-mesh, 2 steps) to 10 s (98 k-points, 6 steps) on 4 vCPUs (AMD EPYC), summing to 27 s.", "r²SCAN relaxation (120 atoms, 2×2×2 k-mesh, 4 steps): 60 s on 16 vCPUs (AMD EPYC).", "r²SCAN single point with band energies, 5 runs (10 atoms): from 5 s (98 k-points, bands at 19 k-points) to 13 s (98 k-points, bands at 139 k-points) on 4 vCPUs (AMD EPYC), summing to 38 s.", "r²SCAN single point with band energies (120 atoms, 1 k-point, bands at 13 k-points): 52 s on 16 vCPUs (AMD EPYC).", "The learned potential PET-MAD, relaxations of the shaken end members, with the choice of their supercell (120 atoms): 60 s on 4 vCPUs (AMD EPYC).", "HSE06 single point with band energies, 4 runs (10 atoms, bands at 5 k-points): from 11 s (4×4×4 k-mesh) to 14 s (12 k-points) on 16 vCPUs (AMD EPYC), summing to 51 s.", "icet and the learned potential PET-MAD, search for a special quasirandom structure, and its relaxation to start DFT from (120 atoms): 60 s on 4 vCPUs (AMD EPYC).", "r²SCAN+SOC single point with band energies, 2 runs (10 atoms, 12 k-points, bands at 5 k-points): 12 s each on 4 vCPUs (AMD EPYC).", "HSE06 single point with unfolded bands (120 atoms, 1 k-point, bands at 5 k-points): 35 min on 16 vCPUs (AMD EPYC).", "Together these used 10 vCPU-hours.", "Its runs, timed or not, include those on its pure end members."]}}